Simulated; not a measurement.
{"formula": "Y2FeAl3", "space_group": "P6_3/mmc", "property": "electric field gradients and quadrupole couplings", "method": {"name": "r²SCAN", "program": "dft", "known_error": "In our tests on 74 crystals, none a known magnet or with a U, 83 quadrupole couplings lay typically 10% from the measured ones, but small ones can be far off, and in four salts with nearly degenerate d orbitals Fe's Mössbauer splittings were mostly 1.6 to 3 times too large."}, "notes": ["The gradients are for atoms at rest. Vzz is the tensor's principal value of largest size. A coupling is the size of eQVzz/h, for the isotope's tabulated quadrupole moment Q (Stone, IAEA, INDC(NDS)-0833, 2021).", "The remaining notes are on the crystal's structure and ground state.", "r²SCAN puts the magnetic metals Cr, Fe and Co too low in energy beside many of their compounds, so one that has been made can seem unstable, most of all where that element is among its competing phases.", "r²SCAN can give a metal moments that are too large, or that the real one lacks, and can choose the wrong order."], "caution": "Some of these results are doubtful; see the notes after them.", "values": {"sites": {"Y": {"Vzz_1e21_V_per_m2": 4.66, "asymmetry": 0.03}, "Fe": {"Vzz_1e21_V_per_m2": -2.74, "asymmetry": 0.07}, "Al": {"Vzz_1e21_V_per_m2": -1.72, "asymmetry": 0.6, "Vzz_axis": "along c", "isotope": "27Al", "quadrupole_coupling_size_MHz": 6.09, "highest_NQR_line_MHz": 1.72}}}, "structure": {"cell": {"a": 5.551, "c": 8.736}, "sites": [["Y", "4f", "1/3", "2/3", 0.0598], ["Fe", "2a", 0, 0, 0], ["Al", "6h", 0.8358, 0.6716, 0.25]], "relaxed_in": "r²SCAN", "starting_structure": "a calculated one from the Alexandria database"}, "ground_state": {"method": "r²SCAN", "program": "dft", "energy_above_hull_meV_per_atom": 12, "magnetic_order": "antiferromagnetic"}, "notes_on_the_results": {"notes": ["By Löwdin's projections, Al's p orbital along the axis of Vzz holds 0.98 electrons, and the two across it 0.77 each on average. These counts move charge from anions to cations, so they compare only between sites with like neighbours, and to about 0.03 electron. In our tests such counts followed large changes of a gradient, but not always those of about 10%.", "At Y and Fe, a coarser mesh of k-points may change the gradient by up to a quarter, or by 0.04 × 10²¹ V/m² where it is small.", "The gradients are those of the magnetic state, whose order, uneven filling of the orbitals or slight distortion can give a site a gradient or an asymmetry that the structure's symmetry forbids. Where it makes a site's atoms differ, the largest is given. Vzz runs from −1.72 to −1.66 at Al. An NQR line leaves out the hyperfine field of that order, which would split it.", "The remaining notes are on the crystal's structure and ground state.", "A non-collinear magnetic order, of which none was calculated, is likely to be lower."]}, "run_times": {"this_property": ["r²SCAN single point with electric field gradients, 2 runs (24 atoms, spin-polarised): 68 s (192 k-points) and 2.2 min (400 k-points) on 16 vCPUs (AMD EPYC).", "r²SCAN single point (24 atoms, 192 k-points, spin-polarised): 98 s on 16 vCPUs (AMD EPYC).", "Together these used 79 vCPU-minutes."]}}